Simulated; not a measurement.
{"formula": "Sn6SiO8", "space_group": "F-43m", "property": "Raman spectrum", "method": {"name": "harmonic modes at Γ, from force constants, Born charges and Raman tensors by perturbation theory in r²SCAN, with Placzek's formula for a powder's areas at 532 nm and 300 K, off resonance", "program": "The DFT code, with our own scripts for the modes, their symmetries and their areas", "known_error": "In our tests on 40 insulators, half of 110 measured Raman lines were met within 1.4%, and nine in ten within 7%; none of those crystals had an imaginary mode at Γ."}, "notes": ["Strongest means of largest area. Widths aren't calculated, and a narrow line may stand taller.", "Only a few kinds of bond are examined in naming a mode's motion, so it may also stretch others.", "The values leave out spin–orbit coupling.", "The remaining notes are on the crystal's structure and ground state.", "The gap in r²SCAN is typically 20 to 30% too narrow, by our tests."], "caution": "Some of these results are doubtful; see the notes after them.", "structure": {"cell": {"a": 10.358}, "sites": [["Sn", "24f", 0.2411, 0, 0], ["Si", "4c", 0.25, 0.25, 0.25], ["O", "16e", 0.1579, 0.1579, 0.1579], ["O", "16e", 0.8964, 0.8964, 0.8964]], "relaxed_in": "r²SCAN", "starting_structure": "a calculated one from the Open Quantum Materials Database"}, "values": {"lines_allowed_by_symmetry": 13, "strongest_line_cm-1": null, "strongest_line_percent_of_area": null, "strongest_line_efficiency_1e-9_per_cm_per_sr": null, "total_efficiency_1e-9_per_cm_per_sr": null, "lines": [{"frequency_cm-1": 111, "symmetry": "E", "area_percent_of_strongest": null, "kinetic_energy_and_motion": "Sn 95%"}, {"frequency_cm-1": 113, "symmetry": "T2", "area_percent_of_strongest": null, "kinetic_energy_and_motion": "Sn 88%"}, {"frequency_cm-1": 168, "symmetry": "T2", "area_percent_of_strongest": null, "kinetic_energy_and_motion": "O 57%, Sn 31%"}, {"frequency_cm-1": 194, "symmetry": "T2", "area_percent_of_strongest": null, "kinetic_energy_and_motion": "Sn 62%, O 29%"}, {"frequency_cm-1": 242, "symmetry": "A1", "area_percent_of_strongest": null, "kinetic_energy_and_motion": "Sn 99%"}, {"frequency_cm-1": 260, "symmetry": "T2", "area_percent_of_strongest": null, "kinetic_energy_and_motion": "O 69%, Sn 31%"}, {"frequency_cm-1": 342, "symmetry": "A1", "area_percent_of_strongest": null, "kinetic_energy_and_motion": "O 99%"}, {"frequency_cm-1": 373, "symmetry": "E", "area_percent_of_strongest": null, "kinetic_energy_and_motion": "O 100%; bends SiO₄ groups"}, {"frequency_cm-1": 471, "symmetry": "T2", "area_percent_of_strongest": null, "kinetic_energy_and_motion": "O 74%, Si 26%; bends SiO₄ groups"}, {"frequency_cm-1": 539, "symmetry": "T2", "area_percent_of_strongest": null, "kinetic_energy_and_motion": "O 88%; stretches Sn–O"}, {"frequency_cm-1": 553, "symmetry": "E", "area_percent_of_strongest": null, "kinetic_energy_and_motion": "O 95%; stretches Sn–O"}, {"frequency_cm-1": 799, "symmetry": "A1", "area_percent_of_strongest": null, "kinetic_energy_and_motion": "O 100%; stretches Si–O symmetrically"}, {"frequency_cm-1": 832, "symmetry": "T2", "area_percent_of_strongest": null, "kinetic_energy_and_motion": "O 57%, Si 43%; stretches Si–O antisymmetrically"}], "optical_modes_by_where_symmetry_allows_them": {"Raman": "3A1 + 3E", "Raman and infrared": "7T2", "neither Raman nor infrared": "4T1"}, "mean_electronic_permittivity": 5.02}, "ground_state": {"method": "r²SCAN", "program": "dft", "energy_above_hull_meV_per_atom": 54, "magnetic_order": "none"}, "notes_on_the_results": {"notes": ["By the unsettled areas, the line of largest area, at 242 cm⁻¹ and of symmetry A1, has an efficiency of 1181 × 10⁻⁹ per cm and steradian, and 53% of the area of all the transverse lines. Together, they have 2228 × 10⁻⁹ per cm and steradian.", "No strongest line or area counts as a value, since the structure is unstable as calculated.", "In the vibration at 242 cm⁻¹, with the largest move of an atom taken as 0.1 Å, the first-order changes of length include +0.04 to +0.07 Å for Sn–O (2.08 to 2.47 Å long, and changing most at 2.08).", "For the three strongest lines by the unsettled areas, the sites with at least 15% of the kinetic energy are: Sn (99%) in the A1 line at 242 cm⁻¹; Sn (88%) in the T2 line at 113 cm⁻¹; O2 (68%) and Sn (31%) in the T2 line at 260 cm⁻¹. An element's sites are numbered in the structure's order.", "With a least direct gap of only 2.07 eV in r²SCAN, the Raman strengths are rough, and in our test a gap of 1.2 eV gave ZnO the wrong strongest line. They grow fast as a gap narrows, so any error in the gap shows in them, and a laser of 2.33 eV that is near the real gap, or above it, gives other strengths, by resonance.", "An imaginary frequency means that in r²SCAN the crystal would distort along that vibration. Moving the atoms along the vibration at 89i cm⁻¹ would lower the space group to I-4, R3 or Cm, or further, depending on how its components are combined.", "Polar modes are given at their transverse frequencies, with only the Raman area that is scattered within about 15 cm⁻¹ of those. Their longitudinal and oblique waves scatter at other frequencies, up to 860 cm⁻¹, and are left out of the lines, the total and the shares.", "An imaginary mode, T1 at 89i cm⁻¹, isn't Raman-active, and so isn't among the lines.", "Its harmonic spectrum, by frozen waves, has a mode of 89i cm⁻¹ at Γ, so the crystal may distort at 0 K, and all of this is for the undistorted structure.", "The remaining notes are on the crystal's structure and ground state.", "Another structure of this formula, a measured one (COD 9010609) in space group P6_3mc, lies 9 meV per atom below the crystal."]}, "run_times": {"this_property": ["r²SCAN DFPT Γ-point phonons, permittivity and Born charges with their ground state (15 atoms, 4×4×4 k-mesh, further k-points of its own for the field's response): 47 s on 16 vCPUs (AMD EPYC).", "r²SCAN DFPT Raman tensors and χ⁽²⁾ with their ground state (15 atoms, 4×4×4 k-mesh, further k-points of its own for the field's response): 52 s on 16 vCPUs (AMD EPYC).", "Together these used 26 vCPU-minutes."]}}